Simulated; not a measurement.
{"formula": "La2Ir3ZnSb4", "space_group": "P-4m2", "property": "plasma frequency and Fermi velocity", "method": {"name": "r²SCAN", "program": "The DFT code and BoltzTraP2 26.3.1", "known_error": "In our tests on 28 metals, its plasma frequencies missed the measured ones by 13% in the median and were mostly too high, most of all in the magnets Fe and FeSn, at 1.7 and 2.6 times the measured."}, "notes": ["BoltzTraP2 interpolated the bands from 594 irreducible k-points. The sums over the Fermi surface are at 300 K, without spin–orbit coupling. The plasma frequency is Drude's, unscreened. All electrons are taken to have one mean free path λ, which isn't calculated. Correlations that make electrons heavier are left out."], "structure": {"cell": {"a": 4.612, "c": 10.467}, "sites": [["La", "2g", 0, 0.5, 0.248], ["Ir", "1a", 0, 0, 0], ["Ir", "2g", 0, 0.5, 0.6186], ["Zn", "1b", 0.5, 0.5, 0], ["Sb", "1c", 0.5, 0.5, 0.5], ["Sb", "1d", 0, 0, 0.5], ["Sb", "2g", 0, 0.5, 0.867]], "relaxed_in": "r²SCAN", "starting_structure": "a calculated one from the Alexandria database"}, "values": {"plasma_frequency_eV": 3.96, "rms_fermi_velocity_1e5_m_per_s": 5.54, "resistivity_times_mean_free_path_1e-16_ohm_m2": 18.5, "lowest_plasma_frequency_eV": 2.54, "highest_plasma_frequency_eV": 4.51, "resistivity_times_mean_free_path_along_best_axis_1e-16_ohm_m2": 14.8, "resistivity_times_mean_free_path_along_worst_axis_1e-16_ohm_m2": 37.6}, "ground_state": {"method": "r²SCAN", "program": "dft", "energy_above_hull_meV_per_atom": 89, "magnetic_order": "none"}, "notes_on_the_results": {"notes": ["The plasma frequency is 4.51 eV in the ab plane and 2.54 along c, with a root mean square of 3.96. On their own k-mesh, these sums have 0.43 states per eV and atom at the Fermi level.", "The resistivity times λ is 14.8 × 10⁻¹⁶ Ω m² in the ab plane and 37.6 along c, with a harmonic mean of 18.5."]}, "run_times": {"this_property": ["r²SCAN single point with band energies (10 atoms, 196 k-points, bands at 40 k-points): 21 s on 4 vCPUs (AMD EPYC).", "r²SCAN single point with band energies, 6 runs (10 atoms, 196 k-points): from 15 s (bands at 105 k-points) to 38 s (bands at 320 k-points) on 16 vCPUs (AMD EPYC), summing to 2.9 min.", "BoltzTraP2, band interpolation and Boltzmann transport, 4 runs (10 atoms, 5 bands): from 3 s (40 irreducible k-points) to 5 s (594 irreducible k-points) on 4 vCPUs (Intel Xeon), summing to 15 s.", "Together these used 49 vCPU-minutes."]}}